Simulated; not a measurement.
{"formula": "LiCoP3O9", "space_group": "P2_12_12_1", "property": "effective masses", "method": {"name": "r²SCAN+U without spin–orbit coupling or phonons, as the bare bands' conductivity masses, averaged over each edge's carriers at 300 K", "program": "The DFT code and BoltzTraP2 26.3.1"}, "notes": ["A carrier's mass is the harmonic mean over directions.", "The distance to the next band is the least at one k-point, among the states within 0.1 eV of the edge.", "A density-of-states mass is that of one band with both spins which would hold as many carriers.", "The moments are held in their order, which a real crystal may have lost at 300 K. Another order, even of nearly the same energy, can halve or double a heavy mass.", "Values are capped at 50 mₑ. A heavier mass is only rough, and the interpolation's noise can make it far too light.", "These masses can depend strongly on the U, and with the same U two codes differed by a quarter in one of our tests. Real carriers in such a crystal may hop as small polarons, which are left out.", "The remaining notes are on the crystal's structure and ground state.", "In our tests on oxides, the gap in r²SCAN with a U missed measured ones by 0.5 eV on average, and was about as often too wide as too narrow.", "r²SCAN+U can choose the wrong magnetic order, or give one to a crystal that really has none."], "caution": "Some of these results are doubtful; see the notes after them.", "structure": {"cell": {"a": 8.365, "b": 8.539, "c": 8.646}, "sites": [["Li", "4a", 0.1516, 0.135, 0.3828], ["Co", "4a", 0.1288, 0.857, 0.1567], ["P", "4a", 0.0288, 0.3199, 0.6829], ["P", "4a", 0.1859, 0.4786, 0.1885], ["P", "4a", 0.2019, 0.8088, 0.5586], ["O", "4a", 0.0399, 0.7724, 0.6521], ["O", "4a", 0.0889, 0.6136, 0.1331], ["O", "4a", 0.1055, 0.8737, 0.9173], ["O", "4a", 0.1205, 0.3824, 0.3188], ["O", "4a", 0.1313, 0.191, 0.6214], ["O", "4a", 0.1392, 0.4638, 0.7349], ["O", "4a", 0.1586, 0.8633, 0.4012], ["O", "4a", 0.1895, 0.0932, 0.1558], ["O", "4a", 0.2254, 0.3646, 0.0459]], "relaxed_in": "r²SCAN+U (U = 2.3 eV on Co)", "starting_structure": "a calculated one from the Materials Project"}, "values": {"electron_mass_mₑ": "over 50", "electron_masses_by_direction_mₑ": {"along c": "over 50", "along b": "over 50", "along a": "over 50"}, "electron_density_of_states_mass_mₑ": 17, "effective_density_of_conduction_states_at_300_K_per_cm3": 1.8e+21, "conduction_bottom_at": "Γ", "distance_to_the_next_conduction_band_of_its_spin_eV": 0.0, "distance_to_the_conduction_bottom_of_the_other_spin_eV": 1.43, "hole_mass_mₑ": 7.0, "hole_masses_by_direction_mₑ": {"along c": 5.8, "along b": 6.2, "along a": 10}, "hole_density_of_states_mass_mₑ": 3.5, "effective_density_of_valence_states_at_300_K_per_cm3": 1.6e+20, "valence_top_at": "Γ", "distance_to_the_next_valence_band_of_its_spin_eV": 0.0, "distance_to_the_valence_top_of_the_other_spin_eV": 0.64}, "ground_state": {"method": "r²SCAN+U", "program": "dft", "energy_above_hull_meV_per_atom": 0, "magnetic_order": "ferromagnetic", "kind_of_order_is_decided_in_this_method": false}, "notes_on_the_results": {"notes": ["Electrons, whose edge lies at Γ: 110 mₑ along c, 150 along b and 190 along a, with a harmonic mean of 140. Their density-of-states mass, that of one band with both spins which would hold as many carriers as all their valleys do, is 17.1 mₑ. At the edge's own wavevector, the next band of its spin lies 0.03 eV higher. Among the states within 0.1 eV of the edge, that vertical distance falls to zero. The other spin's edge lies about 1.43 eV higher.", "The remaining notes are on the crystal's structure and ground state.", "The magnetic order is undecided, since the lowest states are too close to rank with confidence.", "The gap depends on the order: in r²SCAN+U and on the same k-points, another state, with opposed spins and no net moment, has a gap that is 0.12 eV wider."], "on_the_method": {"known_error": "We have no test on magnets or on bands as narrow as its electrons' and holes', whose masses depend strongly on the functional and the U, and whose real carriers often hop as small polarons."}}, "run_times": {"this_property": ["r²SCAN+U single point with band energies, 7 runs (56 atoms, 72 k-points, spin-polarised): from 84 s (bands at 26 k-points) to 5.0 min (bands at 160 k-points) on 16 vCPUs, summing to 25 min.", "BoltzTraP2, band interpolation and Boltzmann transport (56 atoms, 12 bands, 150 irreducible k-points): 5 s on 4 vCPUs (AMD EPYC).", "Together these used 6.6 vCPU-hours."]}}